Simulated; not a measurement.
{"material": "MoP on H-terminated diamond(111)", "family": "contacts to diamond", "design": {"semiconductor": "diamond", "face": "(111)", "contact": "MoP", "termination": "H"}, "name": "MoP on H-terminated diamond(111)", "semiconductor": "diamond", "semiconductor_face": "(111)", "contact": "MoP", "contact_structure": "relaxed from COD 1539074", "contact_space_group": "P-6m2", "spin": "none, so any magnetic order is left out", "terminating_element": "H", "segregated_element": null, "method": "Periodic cells of alternating semiconductor and contact, each with two interfaces and its own orientation of the contact, which takes the strain. The learned potential PET-MAD chose each cell's endings and arrangement. Our DFT code then relaxed all but the semiconductor's middle in r²SCAN (PAW, 480 eV). A barrier joins r²SCAN's Fermi level to the bulk's HSE06 band edges through the electrostatic potential in that middle, with spin–orbit coupling in the valence edge. It and the interface energy are means of the cell's two interfaces. The interface energy is against the bulk semiconductor and the strained contact, whose strain energy is the learned potential's, at the chemical potentials given, which are in the middle of any range that is left free, and against the pure element for any added atoms. That with no reservoir has each cell at the potentials that favour it least, of those that the two crystals allow. A relaxation has settled once its forces are under 0.12 eV/Å and the next step promises under 0.03 eV, or once they are under 0.35 eV/Å and two steps have gained under 0.03 eV.", "check_against_measurements": {"summary": "This method failed its comparison with measurements on such contacts. Against published hole barriers of 38 contacts on bare or terminated diamond, it was 0.62 eV off (root mean square), and 0.31 eV too high on average. The difference between two contacts or terminations was 0.66 eV off, which ties with the 0.67 eV of predicting none. Compounds and interface energies are unchecked. That comparison came before terminated faces were made to keep their order, and a rerun of most of those cases was no better. The calculated gap is 5.30 eV, against a measured 5.47 (as quoted by Baumann and Nemanich, Journal of Applied Physics 83, 2072, 1998). So these values are this method's, and aren't known to be a real contact's.", "properties": {}}, "notes": ["with one cell, the barrier is that of the arrangement found, and another search could give a different one", "every interface is clean and at 0 K; the search lets the outer 3 to 4 Å of each crystal mix, which for a reactive metal can take up most or all of the contact, as that may be only 11 Å thick", "the search is short and can miss the lowest arrangement, and the barriers have no image lowering or band bending", "the k-mesh is shifted to leave out the zone's centre, so states at a band's very edge aren't sampled; a negative barrier means that the Fermi level lies in the band, and its size is rough", "VASP supplied the band edges' small steps from the k-mesh to the true extrema, and the spin–orbit shift", "each face has one terminating atom for each of its outer atoms, and the search favoured arrangements that keep that layer on it under the contact"], "caution": "Some of these results are doubtful; see the notes after them.", "electron_barrier_eV": 4.77, "hole_barrier_eV": 0.53, "hse06_band_gap_eV": 5.3, "interface_energy_J_per_m2": 0.62, "interface_energy_with_no_reservoir_J_per_m2": 1.21, "values_are": "means over the cells", "cells_without_a_result": 0, "barrier_standard_error_eV": 0.14, "barrier_standard_error_is": "from the 0.14 eV by which such a contact's cells usually scatter", "chemical_potentials_against_the_elements_eV": {"C": 0.0, "Mo": -0.71, "P": -0.71}, "cells": [{"contact_face": "(0001)", "contact_strains_percent": [3.0, 3.0], "area_angstrom2": 38.4, "formula": "C140H14Mo16P20", "electron_barrier_eV": 4.77, "hole_barrier_eV": 0.53, "interface_energy_J_per_m2": 0.62, "rough_electron_barriers_at_the_semiconductors_upper_and_lower_faces_from_the_field_in_its_middle_eV": [4.85, 4.69], "k_mesh": [6, 6, 1], "largest_force_eV_per_angstrom": 0.267, "relaxation_settled": true, "thickest_mixed_layer_angstrom": 0.0, "contact_atoms": 36, "contact_atoms_over_3.6_angstrom_from_the_semiconductors": 36, "structure_from_the_learned_potential": {"lattice_angstrom": [[-1.259, 6.541, 0.0], [-5.035, -4.361, 0.0], [-2.54, -1.473, 39.097]], "species": ["P", "P", "P", "P", "Mo", "Mo", "Mo", "Mo", "P", "P", "P", "P", "H", "H", "H", "H", "H", "H", "H", "C", "C", "C", "C", "C", "C", "C", "C", "C", "C", "C", "C", "C", "C", "C", "C", "C", "C", "C", "C", "C", "C", "C", "C", "C", "C", "C", "C", "C", "C", "C", "C", "C", "C", "C", "C", "C", "C", "C", "C", "C", "C", "C", "C", "C", "C", "C", "C", "C", "C", "C", "C", "C", "C", "C", "C", "C", "C", "C", "C", "C", "C", "C", "C", "C", "C", "C", "C", "C", "C", "C", "C", "C", "C", "C", "C", "C", "C", "C", "C", "C", "C", "C", "C", "C", "C", "C", "C", "C", "C", "C", "C", "C", "C", "C", "C", "C", "C", "C", "C", "C", "C", "C", "C", "C", "C", "C", "C", "C", "C", "C", "C", "C", "C", "C", "C", "C", "C", "C", "C", "C", "C", "C", "C", "C", "C", "C", "C", "C", "C", "C", "C", "C", "C", "C", "C", "C", "C", "C", "C", "H", "H", "H", "H", "H", "H", "H", "P", "P", "P", "P", "Mo", "Mo", "Mo", "Mo", "P", "P", "P", "P", "Mo", "Mo", "Mo", "Mo", "P", "P", "P", "P", "Mo", "Mo", "Mo", "Mo"], "cartesian_positions_angstrom": [[-3.766, -2.154, -17.423], [-4.396, 1.117, -17.422], [-1.878, 3.297, -17.422], [-1.249, 0.027, -17.422], [-2.506, 1.48, -15.842], [-5.652, 2.57, -15.842], [-3.135, 4.75, -15.843], [-5.023, -0.701, -15.843], [-3.765, -2.154, -14.318], [-4.394, 1.116, -14.315], [-1.248, 0.026, -14.315], [-1.877, 3.297, -14.316], [-6.295, 2.179, -11.608], [-3.776, 2.171, -11.601], [-2.524, 0.005, -11.606], [-5.032, -0.002, -11.602], [-1.256, 2.19, -11.607], [-3.774, -2.191, -11.604], [-2.525, 4.35, -11.605], [-6.297, 2.178, -10.51], [-3.778, 2.178, -10.503], [-2.52, -0.002, -10.507], [-5.037, -0.001, -10.504], [-1.258, 2.181, -10.508], [-3.777, -2.186, -10.504], [-2.523, 4.358, -10.506], [-1.263, 5.084, -10.021], [-3.778, 0.725, -10.02], [-5.034, -1.456, -10.018], [-1.261, 0.725, -10.02], [-2.519, 2.904, -10.02], [-2.52, -1.455, -10.018], [-5.038, 2.902, -10.018], [-1.259, 5.084, -8.474], [-1.26, 0.726, -8.473], [-5.036, -1.453, -8.47], [-3.779, 0.727, -8.469], [-2.522, -1.456, -8.472], [-5.036, 2.904, -8.471], [-2.52, 2.905, -8.47], [-5.04, 1.45, -7.957], [-2.517, 1.451, -7.956], [-1.26, -0.73, -7.96], [-3.778, -0.728, -7.958], [-5.035, -2.909, -7.956], [-3.778, 3.633, -7.957], [-1.261, 3.631, -7.958], [-5.037, 1.453, -6.417], [-1.259, -0.729, -6.417], [-2.52, 1.45, -6.415], [-3.778, -0.728, -6.419], [-3.779, 3.631, -6.416], [-5.038, -2.909, -6.415], [-1.262, 3.632, -6.417], [-5.037, -0.001, -5.904], [-2.52, 4.358, -5.903], [-3.778, 2.177, -5.903], [-0.001, -0.002, -5.903], [-1.262, 2.178, -5.904], [-2.519, -0.004, -5.905], [-3.779, -2.181, -5.904], [-2.519, 4.359, -4.365], [-5.037, -0.003, -4.364], [-1.259, 2.176, -4.367], [-3.776, 2.178, -4.365], [-3.78, -2.184, -4.364], [-2.519, -0.005, -4.367], [-5.036, -4.364, -4.366], [-5.038, -1.456, -3.851], [-1.259, 5.086, -3.852], [-3.777, 0.723, -3.852], [-5.036, 2.904, -3.853], [-1.261, 0.723, -3.855], [-2.517, 2.904, -3.852], [-2.521, -1.457, -3.852], [-5.036, -1.454, -2.313], [-1.259, 5.088, -2.313], [-3.777, 0.727, -2.313], [-5.036, 2.907, -2.313], [-1.259, 0.727, -2.313], [-2.518, 2.907, -2.313], [-2.518, -1.454, -2.313], [-3.777, -0.727, -1.799], [-5.036, 1.454, -1.799], [-2.518, 1.454, -1.799], [-3.777, 3.634, -1.799], [-5.036, -2.907, -1.799], [-1.259, 3.634, -1.799], [-1.259, -0.727, -1.799], [-3.777, -0.727, -0.257], [-5.036, 1.454, -0.257], [-2.518, 1.454, -0.257], [-3.777, 3.634, -0.257], [-5.036, -2.907, -0.257], [-1.259, 3.634, -0.257], [-1.259, -0.727, -0.257], [-2.518, 0.0, 0.257], [-3.777, 2.18, 0.257], [-1.259, 2.18, 0.257], [-2.518, 4.361, 0.257], [-3.777, -2.18, 0.257], [-5.036, 0.0, 0.257], [-1.259, 6.541, 0.257], [-2.518, 0.0, 1.799], [-3.777, 2.18, 1.799], [-1.259, 2.18, 1.799], [-2.518, 4.361, 1.799], [-3.777, -2.18, 1.799], [-5.036, 0.0, 1.799], [-1.259, 6.541, 1.799], [-1.259, 0.727, 2.313], [-2.518, 2.907, 2.313], [-5.036, -1.454, 2.313], [-1.259, 5.088, 2.313], [-2.518, -1.454, 2.313], [-3.777, 0.727, 2.313], [-5.036, 2.907, 2.313], [-1.258, 0.73, 3.852], [-2.517, 2.91, 3.851], [-5.037, -1.448, 3.851], [-1.258, 5.092, 3.852], [-2.52, -1.45, 3.852], [-3.775, 0.73, 3.852], [-5.034, 2.912, 3.85], [-2.517, 1.456, 4.369], [-3.779, -0.723, 4.369], [-5.034, -2.902, 4.364], [-5.033, 1.458, 4.365], [-1.26, -0.724, 4.364], [-1.26, 3.638, 4.368], [-3.775, 3.638, 4.366], [-3.776, -0.722, 5.908], [-2.514, 1.461, 5.907], [-5.035, 1.461, 5.905], [-1.256, 3.638, 5.907], [-3.773, 3.64, 5.905], [-5.031, -2.903, 5.905], [-1.257, -0.719, 5.902], [-1.253, 2.185, 6.422], [-6.293, 2.186, 6.424], [-5.035, 0.008, 6.42], [-3.775, 2.186, 6.42], [-2.514, 4.368, 6.419], [-2.517, 0.006, 6.422], [-3.774, -2.177, 6.422], [-1.255, 2.192, 7.966], [-1.254, 6.55, 7.966], [-3.775, 2.192, 7.965], [-5.031, 0.009, 7.965], [-2.511, 4.371, 7.963], [-2.516, 0.008, 7.965], [-3.772, -2.168, 7.966], [-3.773, 0.738, 8.451], [-1.256, 0.736, 8.445], [-2.515, 2.917, 8.45], [-2.511, -1.446, 8.454], [-1.255, 5.097, 8.453], [-5.032, -1.444, 8.452], [-5.033, 2.92, 8.453], [-3.778, 0.741, 9.551], [-1.255, 0.734, 9.546], [-2.506, 2.912, 9.55], [-2.508, -1.446, 9.554], [-1.259, 5.098, 9.553], [-5.03, -1.442, 9.552], [-5.033, 2.92, 9.553], [-3.785, -1.451, 12.28], [-1.896, 4.0, 12.28], [-4.414, 1.819, 12.28], [-1.267, 0.729, 12.283], [-2.528, 2.185, 13.811], [-4.416, -3.266, 13.811], [-1.898, -1.086, 13.811], [-5.045, 0.005, 13.811], [-4.417, 1.825, 15.387], [-1.899, 4.005, 15.387], [-3.788, -1.446, 15.387], [-1.27, 0.735, 15.387], [-1.898, -1.082, 16.966], [-4.416, -3.262, 16.966], [-2.528, 2.189, 16.966], [-5.046, 0.008, 16.966], [-1.27, 0.734, 18.53], [-3.787, -1.446, 18.53], [-1.899, 4.005, 18.53], [-4.417, 1.824, 18.53], [-1.899, -1.083, 20.099], [-4.417, -3.264, 20.099], [-2.528, 2.188, 20.099], [-5.046, 0.007, 20.099]]}, "structure_relaxed_in_r2scan": {"lattice_angstrom": [[-1.259, 6.541, 0.0], [-5.035, -4.361, 0.0], [-2.538, -1.483, 39.032]], "species": ["P", "P", "P", "P", "Mo", "Mo", "Mo", "Mo", "P", "P", "P", "P", "H", "H", "H", "H", "H", "H", "H", "C", "C", "C", "C", "C", "C", "C", "C", "C", "C", "C", "C", "C", "C", "C", "C", "C", "C", "C", "C", "C", "C", "C", "C", "C", "C", "C", "C", "C", "C", "C", "C", "C", "C", "C", "C", "C", "C", "C", "C", "C", "C", "C", "C", "C", "C", "C", "C", "C", "C", "C", "C", "C", "C", "C", "C", "C", "C", "C", "C", "C", "C", "C", "C", "C", "C", "C", "C", "C", "C", "C", "C", "C", "C", "C", "C", "C", "C", "C", "C", "C", "C", "C", "C", "C", "C", "C", "C", "C", "C", "C", "C", "C", "C", "C", "C", "C", "C", "C", "C", "C", "C", "C", "C", "C", "C", "C", "C", "C", "C", "C", "C", "C", "C", "C", "C", "C", "C", "C", "C", "C", "C", "C", "C", "C", "C", "C", "C", "C", "C", "C", "C", "C", "C", "C", "C", "C", "C", "C", "C", "H", "H", "H", "H", "H", "H", "H", "P", "P", "P", "P", "Mo", "Mo", "Mo", "Mo", "P", "P", "P", "P", "Mo", "Mo", "Mo", "Mo", "P", "P", "P", "P", "Mo", "Mo", "Mo", "Mo"], "cartesian_positions_angstrom": [[-3.764, -2.147, -17.416], [-4.393, 1.124, -17.417], [-1.876, 3.303, -17.417], [-1.246, 0.034, -17.417], [-2.506, 1.485, -15.808], [-5.653, 2.575, -15.808], [-3.134, 4.757, -15.809], [-5.024, -0.694, -15.809], [-3.765, -2.15, -14.307], [-4.395, 1.119, -14.299], [-1.247, 0.029, -14.299], [-1.877, 3.3, -14.299], [-6.3, 2.18, -11.614], [-3.788, 2.185, -11.622], [-2.512, -0.011, -11.622], [-5.041, -0.002, -11.624], [-1.261, 2.171, -11.62], [-3.782, -2.178, -11.62], [-2.515, 4.367, -11.617], [-6.295, 2.18, -10.512], [-3.778, 2.182, -10.519], [-2.521, -0.004, -10.521], [-5.034, -0.003, -10.522], [-1.263, 2.174, -10.518], [-3.784, -2.18, -10.518], [-2.517, 4.362, -10.516], [-1.258, 5.085, -10.034], [-3.778, 0.728, -10.036], [-5.043, -1.455, -10.034], [-1.264, 0.723, -10.032], [-2.519, 2.907, -10.035], [-2.524, -1.458, -10.036], [-5.038, 2.911, -10.032], [-1.265, 5.087, -8.48], [-1.259, 0.723, -8.479], [-5.037, -1.455, -8.481], [-3.774, 0.727, -8.483], [-2.519, -1.454, -8.482], [-5.04, 2.903, -8.48], [-2.519, 2.908, -8.481], [-5.037, 1.45, -7.971], [-2.516, 1.455, -7.972], [-1.264, -0.727, -7.966], [-3.778, -0.725, -7.97], [-5.038, -2.907, -7.97], [-3.783, 3.633, -7.974], [-1.261, 3.635, -7.969], [-5.036, 1.455, -6.427], [-1.261, -0.729, -6.424], [-2.518, 1.452, -6.429], [-3.782, -0.725, -6.427], [-3.778, 3.633, -6.431], [-5.033, -2.908, -6.426], [-1.26, 3.632, -6.426], [-5.041, 0.003, -5.914], [-2.52, 4.359, -5.915], [-3.776, 2.181, -5.915], [-0.003, 0.0, -5.913], [-1.259, 2.18, -5.915], [-2.522, -0.0, -5.915], [-3.776, -2.178, -5.918], [-2.518, 4.36, -4.371], [-5.034, 0.002, -4.37], [-1.26, 2.179, -4.37], [-3.776, 2.18, -4.37], [-3.779, -2.183, -4.373], [-2.518, -0.002, -4.37], [-5.037, -4.36, -4.369], [-5.037, -1.452, -3.86], [-1.26, 5.089, -3.859], [-3.776, 0.727, -3.858], [-5.037, 2.907, -3.858], [-1.261, 0.727, -3.858], [-2.518, 2.908, -3.857], [-2.521, -1.456, -3.859], [-5.036, -1.454, -2.313], [-1.259, 5.088, -2.313], [-3.777, 0.727, -2.313], [-5.036, 2.907, -2.313], [-1.259, 0.727, -2.313], [-2.518, 2.907, -2.313], [-2.518, -1.454, -2.313], [-3.777, -0.727, -1.799], [-5.036, 1.454, -1.799], [-2.518, 1.454, -1.799], [-3.777, 3.634, -1.799], [-5.036, -2.907, -1.799], [-1.259, 3.634, -1.799], [-1.259, -0.727, -1.799], [-3.777, -0.727, -0.257], [-5.036, 1.454, -0.257], [-2.518, 1.454, -0.257], [-3.777, 3.634, -0.257], [-5.036, -2.907, -0.257], [-1.259, 3.634, -0.257], [-1.259, -0.727, -0.257], [-2.518, 0.0, 0.257], [-3.777, 2.18, 0.257], [-1.259, 2.18, 0.257], [-2.518, 4.361, 0.257], [-3.777, -2.18, 0.257], [-5.036, 0.0, 0.257], [-1.259, 6.541, 0.257], [-2.518, 0.0, 1.799], [-3.777, 2.18, 1.799], [-1.259, 2.18, 1.799], [-2.518, 4.361, 1.799], [-3.777, -2.18, 1.799], [-5.036, 0.0, 1.799], [-1.259, 6.541, 1.799], [-1.259, 0.727, 2.313], [-2.518, 2.907, 2.313], [-5.036, -1.454, 2.313], [-1.259, 5.088, 2.313], [-2.518, -1.454, 2.313], [-3.777, 0.727, 2.313], [-5.036, 2.907, 2.313], [-1.258, 0.726, 3.86], [-2.516, 2.905, 3.86], [-5.032, -1.456, 3.86], [-1.258, 5.087, 3.86], [-2.515, -1.455, 3.86], [-3.775, 0.724, 3.858], [-5.034, 2.905, 3.86], [-2.518, 1.454, 4.373], [-3.774, -0.728, 4.373], [-5.035, -2.908, 4.372], [-5.035, 1.453, 4.373], [-1.258, -0.726, 4.373], [-1.258, 3.633, 4.37], [-3.776, 3.633, 4.374], [-3.775, -0.732, 5.916], [-2.516, 1.451, 5.915], [-5.031, 1.45, 5.915], [-1.256, 3.629, 5.913], [-3.772, 3.633, 5.918], [-5.035, -2.911, 5.914], [-1.256, -0.729, 5.916], [-1.259, 2.179, 6.427], [-6.291, 2.177, 6.426], [-5.035, -0.004, 6.428], [-3.775, 2.179, 6.428], [-2.514, 4.359, 6.428], [-2.517, -0.002, 6.427], [-3.777, -2.185, 6.427], [-1.258, 2.179, 7.982], [-1.253, 6.54, 7.98], [-3.772, 2.174, 7.982], [-5.031, 0.001, 7.981], [-2.519, 4.359, 7.984], [-2.51, -0.006, 7.98], [-3.775, -2.178, 7.981], [-3.769, 0.72, 8.467], [-1.254, 0.725, 8.461], [-2.517, 2.905, 8.469], [-2.517, -1.456, 8.475], [-1.258, 5.086, 8.462], [-5.036, -1.452, 8.465], [-5.03, 2.908, 8.462], [-3.77, 0.72, 9.57], [-1.254, 0.726, 9.563], [-2.514, 2.907, 9.57], [-2.517, -1.456, 9.577], [-1.258, 5.083, 9.564], [-5.032, -1.451, 9.567], [-5.03, 2.908, 9.565], [-3.785, -1.456, 12.286], [-1.898, 3.996, 12.285], [-4.415, 1.817, 12.286], [-1.268, 0.726, 12.292], [-2.527, 2.183, 13.796], [-4.414, -3.268, 13.796], [-1.897, -1.089, 13.796], [-5.044, 0.002, 13.794], [-4.414, 1.82, 15.405], [-1.896, 4.001, 15.405], [-3.785, -1.45, 15.405], [-1.267, 0.73, 15.405], [-1.896, -1.086, 16.948], [-4.414, -3.267, 16.948], [-2.526, 2.184, 16.947], [-5.043, 0.004, 16.947], [-1.27, 0.723, 18.511], [-3.787, -1.458, 18.511], [-1.899, 3.993, 18.511], [-4.417, 1.813, 18.511], [-1.896, -1.086, 20.074], [-4.414, -3.266, 20.074], [-2.526, 2.184, 20.074], [-5.043, 0.004, 20.074]]}}], "notes_on_the_results": {"notes": ["at hole barriers under 0.59 eV the Fermi level is inside r²SCAN's own valence band, whose holes may hold the barrier up", "the search could add or remove atoms at the chemical potentials given, as if from a reservoir, and the interface energy includes what that gained; had the two crystals been their only source, with pure elements left over, the same cells would give 1.21 J/m², or less if those elements reacted in turn"]}, "run_times": ["structure search with the learned potential PET-MAD, 8 runs (135 to 243 atoms): 726 to 1,108 s each on 16 vCPUs (AMD EPYC, Intel Xeon).", "r²SCAN relaxation in our DFT code (190 atoms): 171 s on 16 vCPUs (Intel Xeon).", "r²SCAN single point in our DFT code (190 atoms): 801 s on 16 vCPUs (Intel Xeon)."]}